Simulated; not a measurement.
{"formula": "AgMg2SnSe4", "space_group": "I-42m", "property": "electric field gradients and quadrupole couplings", "method": {"name": "r²SCAN+rVV10", "program": "dft", "known_error": "In our tests on 74 crystals, none a known magnet or with a U, 83 quadrupole couplings lay typically 10% from the measured ones, but small ones can be far off, and in four salts with nearly degenerate d orbitals Fe's Mössbauer splittings were mostly 1.6 to 3 times too large."}, "notes": ["The gradients are for atoms at rest. Vzz is the tensor's principal value of largest size. A coupling is the size of eQVzz/h, for the isotope's tabulated quadrupole moment Q (Stone, IAEA, INDC(NDS)-0833, 2021).", "Spin–orbit coupling is left out, which can move the gradients at and beside Sn. In our tests it moved some heavy elements' by next to nothing, and Bi's in Bi₂Se₃ by over half.", "The gradients are those of the magnetic state, whose order, uneven filling of the orbitals or slight distortion can give a site a gradient or an asymmetry that the structure's symmetry forbids. Where it makes a site's atoms differ, the largest is given. An NQR line leaves out the hyperfine field of that order, which would split it."], "caution": "Some of these results are doubtful; see the notes after them.", "values": {"sites": {"Ag": {"Vzz_1e21_V_per_m2": -0.32, "asymmetry": 0.0}, "Mg": {"Vzz_1e21_V_per_m2": 0.36, "asymmetry": 0.0, "Vzz_axis": "along c", "isotope": "25Mg", "quadrupole_coupling_size_MHz": 1.73, "highest_NQR_line_MHz": 0.518}, "Sn": {"Vzz_1e21_V_per_m2": -2.77, "asymmetry": 0.0}, "Se": {"Vzz_1e21_V_per_m2": 16.6, "asymmetry": 0.07}}}, "structure": {"cell": {"a": 6.078, "c": 12.046}, "sites": [["Ag", "2a", 0, 0, 0], ["Mg", "4d", 0, 0.5, 0.25], ["Sn", "2b", 0, 0, 0.5], ["Se", "8i", 0.2448, 0.2448, 0.1322]], "relaxed_in": "r²SCAN+rVV10", "starting_structure": "a calculated one from the Alexandria database"}, "ground_state": {"method": "r²SCAN+rVV10", "program": "dft", "energy_above_hull_meV_per_atom": 132, "magnetic_order": "ferromagnetic", "kind_of_order_is_decided_in_this_method": false}, "notes_on_the_results": {"notes": ["At Ag, Sn and Se, a coarser mesh of k-points may change the gradient by up to a quarter, or by 0.04 × 10²¹ V/m² where it is small.", "The remaining notes are on the crystal's structure and ground state.", "The magnetic order is undecided, since the lowest states are too close to rank with confidence. DFT often gives a metal weak moments that the real one lacks, so this one's may not be real."]}, "run_times": {"this_property": ["r²SCAN+rVV10 single point with electric field gradients, 2 runs (8 atoms, spin-polarised): 65 s (864 k-points) and 2.2 min (2,025 k-points) on 16 vCPUs (AMD EPYC)."]}}